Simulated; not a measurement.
{"formula": "Nb3Au2", "space_group": "I4/mmm", "property": "optical response and colour of a metal", "method": {"name": "r²SCAN", "program": "dft", "known_error": "In our tests on 21 metals, its reflectance near 633 nm missed the measured one by 4 percentage points in the median, but by 19 to 28 in copper, TiN and AuAl₂, and in an earlier test by 38 in VN."}, "notes": ["The spectrum is that of independent particles, without local fields or spin–orbit coupling. The free electrons' damping isn't calculated, but taken as 0.1 eV. The transitions between bands are smeared by 0.1 eV, and their lifetimes, which would smooth peaks and dips, are left out.", "A reflectance is a flat surface's at normal incidence, and the colour is that of its mirror reflection in daylight. They and ε are means over polarisations. The film is free-standing and has that mean ε, and the sunlight is AM1.5G. The sphere is far smaller than the wavelength, and a value for a range is a mean over photon energy.", "r²SCAN puts the filled d bands of Au too high, so any transitions from them begin too low, in a true metal by some tenths of an eV.", "The lowest plasmon is taken as the first energy at which ε₁ rises through zero with an ε₂ under 2, or under 5 if that zero is sharp. The strongest peak of energy loss can lie far higher. Over 8 eV ε₁ often grazes zero, so the plasmon can be many eV wide, and another zero could have counted. Its energy hasn't been tested against measurement.", "The remaining notes are on the crystal's structure and ground state.", "A crystal with this formula and space group has been made, but this one began from another, predicted structure, and needn't have the same arrangement of atoms."], "values": {"unscreened_plasma_energy_of_free_electrons_eV": 5.85, "least_unscreened_plasma_energy_over_polarisations_eV": 4.19, "polarisation_of_plasmon_and_onset": "across c", "lowest_plasmon_eV": 13.54, "interband_onset_eV": null, "reflectance_percent": {"450 nm": 52, "550 nm": 60, "633 nm": 65, "650 nm": 66}, "permittivity_at_633_nm": {"ε1": -10, "ε2": 26}, "interband_ε2": {"0.5 eV": 111, "0.75 eV": 51, "1 eV": 31, "1.25 eV": 27, "1.5 eV": 33, "2 eV": 24, "3 eV": 16, "5 eV": 8.5}, "plasmonic_quality_−ε1/ε2_at_633_nm": 0.4, "colour_CIELAB": {"L*": 82, "a*": 0, "b*": 7, "C*": 7}, "sunlight_absorbed_by_an_opaque_piece_percent": 34, "daylight_through_a_10_nm_film_percent": 19, "width_of_hyperbolic_range_eV": 0.0, "absorption_of_a_small_sphere_in_water_um2_per_um3": {"400 to 700 nm": 14, "700 to 1350 nm": 4.2}, "mean_interband_ε2_from_800_to_2500_nm": 44}, "structure": {"cell": {"a": 2.826, "c": 21.951}, "sites": [["Nb", "2a", 0, 0, 0], ["Nb", "4e", 0, 0, 0.1979], ["Au", "4e", 0, 0, 0.402]], "relaxed_in": "r²SCAN", "starting_structure": "a calculated one from the Alexandria database"}, "ground_state": {"method": "r²SCAN", "program": "dft", "energy_above_hull_meV_per_atom": 57, "magnetic_order": "none"}, "notes_on_the_results": {"notes": ["The free electrons' plasma energy is 5.85 eV (6.5 across c and 4.2 along c). The plasmon is given for light polarised across c, where the crystal conducts best. That polarisation's ε₁ first rises through zero at 1.37 eV, but with an ε₂ of 30 that is too damped to count as a plasmon. The lowest zero that is sharp, or has little loss, is the plasmon at 13.54 eV.", "Up to 8 eV, the mean ε₂ of the transitions between bands has a local peak of 34 at 1.6 eV. For light polarised across c, the ε₂ of the transitions between bands is already over 1 at 0.3 eV, the lowest energy that is looked at, so no onset is given. A clear window, in which it stays under 1 just above the plasmon, is looked for only where the plasmon lies under 5 eV.", "At 633 nm, depending on the polarisation, it reflects 68% across c and 61% along c, a contrast of 7 points.", "The absorption of a small sphere of it in water has no strong, clear peak between 0.5 and 5 eV, but rises to 56 μm² per μm³ by 5 eV. The sphere's plasmon needs ε₁ near −3.5 and a small ε₂.", "From 3.44 eV to 4.24 eV, ε₁ is negative for one polarisation and positive for another, and that is the widest of several such stretches. But to count as hyperbolic it has to be larger in size than ε₂ in both, and no such range is 0.05 eV wide. Within that stretch it comes nearest at 4.08 eV, where ε is −3.7 + 16i across c and 1.0 + 10i along c.", "The remaining notes are on the crystal's structure and ground state.", "The crystal lies 57 meV per atom above another structure of this formula, a measured one (COD 1510447) in space group I4/mmm too but with its atoms arranged differently."]}, "run_times": {"this_property": ["r²SCAN single point with independent-particle optics (5 atoms, 675 k-points, 83 bands, k·p interpolation between the k-points): 45 s on 4 vCPUs (AMD EPYC)."]}}